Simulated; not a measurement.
{"formula": "ScNi5P", "space_group": "P4/mmm", "property": "Bader charges", "method": {"name": "r²SCAN, with Bader's analysis of the density", "program": "our DFT code", "known_error": "In our tests on over 100 crystals, our DFT code's and VASP's mean charges of an element differed by 0.01 e in the median, and by about 0.3 e at most, in perchlorates, where our DFT code's match a calculation with all the electrons."}, "notes": ["Sites are numbered by element in the order of the structure's list, and are given only where an element's atoms differ by 0.05 e or more.", "A Bader charge is not an oxidation state: in a salt it's usually smaller, and in an alloy it also counts how the atoms share the space.", "Our own script averages the atoms' charges, and gives any maximum of the density on a bond between two like atoms of a non-metal or metalloid to those atoms.", "Electrons between the atoms, as in an electride, count as an atom's unless the density has a maximum there."], "structure": {"cell": {"a": 3.637, "c": 6.374}, "sites": [["Sc", "1a", 0, 0, 0], ["Ni", "1c", 0.5, 0.5, 0], ["Ni", "4i", 0, 0.5, 0.2978], ["P", "1d", 0.5, 0.5, 0.5]], "relaxed_in": "r²SCAN", "starting_structure": "a calculated one from the Alexandria database"}, "values": {"mean_charges_e": {"Sc": 1.52, "Ni": -0.24, "P": -0.35}, "charges_of_unlike_sites_e": {"Ni1": -0.49, "Ni2": -0.17}, "mean_basin_volumes_Å3": {"Sc": 9.3, "Ni": 12.5, "P": 12.7}}, "ground_state": {"method": "r²SCAN", "program": "our DFT code", "energy_above_hull_meV_per_atom": 65, "magnetic_order": "none"}, "run_times": {"this_property": ["Our DFT code, r²SCAN single point with Bader charges (7 atoms, 980 k-points): 24 s on 4 vCPUs (AMD EPYC)."]}}